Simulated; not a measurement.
{"film": "amorphous In–Ga–Zn oxide (In:Ga:Zn = 2:1:2)", "defect": "one N in place of an O", "series": "N atoms in place of O in amorphous In–Ga–Zn oxide (In:Ga:Zn = 2:1:2), from site to site", "method": "Plane-wave PAW DFT in our DFT code, at the one k-point (¼, ¼, ¼) and at the film's own fixed lattice. r²SCAN found the structures, with the middle of a smooth cutoff at 330 eV in the searches and then at 540 eV. HSE06, DD-PBE0 and HISS are single points at those structures, at 510 eV. DD-PBE0 has 1/ε∞ = 0.265 of exact exchange, by the film's calculated ε∞, and HISS is a double range-separated hybrid. An even number of electrons was relaxed without spin, and then tested for a lower magnetic state in r²SCAN, but not in the hybrids. \"HSE06, relaxed\" is no single point, but has each structure converged again in HSE06. At each charge DFT relaxed starting structures about the site. Where a first round of those gave a form of the wanted sort, with an even number of electrons, a learned potential proposed more. The lowest form of that sort was taken, which needn't be the lowest in the cell. Where hops were searched, it then settled, step by step, into any lower minimum that it reaches with its charge kept, either over less than 0.2 eV or, if that minimum is no hop away, by a way no higher than its lowest hop. The film wasn't annealed about it. At −1 it's the ion N³⁻ at the chosen O's site, or within 2.5 Å of it. At 0 that N has one hole, and at +1 it's bonded to a neighbouring O, wherever the two then lie. A lone N with two holes, or one that is bonded to several O, wasn't searched. A single hole counts as trapped if two atoms have at least 0.45 of its spin in r²SCAN, by Hirshfeld's moments. r²SCAN tends to spread a hole, and to distort the film too little about it. It may find none where a hybrid would, and the hybrids' single points may bind one too weakly. That, or a missed form, would make the correlation energy U too low. A formation energy has the Fermi level at the same method's conduction edge, counts N from ½N₂ and O from ½O₂ at rest, and has Kumagai and Oba's correction for a charge's images. A level (q/q′) is the Fermi level at which those charges' lowest forms tie. Unless they say otherwise, levels are counted from the same method's conduction edge in the perfect cell, with its atoms at rest, so a positive one is in the band. The valence edge is that cell's highest filled level, and a level under it means that the holes would rather be in the band. Two charges' forms may lie at different places, and what is calculated from both then includes the energy of that move. The edges are from a 2×2×2 mesh through Γ. Electrons that spread over more than a quarter of the atoms are the band's, and give no value. Atoms' charges and spins, lengths and harmonic wavenumbers are r²SCAN's, the last with all but the defect's own atoms held. A free energy adds the ideal gases, those atoms' modes and an O₂'s spin states, less the chosen O's three modes for each O of the film that those atoms include or replace, and no other change in the film's vibrations or edges. To see whether the glass itself had relaxed, each of r²SCAN's forms was undone and relaxed, which can miss a gain. A form one hop away wasn't, and may include one. It's the end of a hop that was recorded, and others may end lower. In, Ga and Zn count as bonded to O, F or N within 2.65, 2.35 and 2.5 Å, and to Cl within 0.35 more. Two anions are bonded within 2.1 Å, or 2.3 with Cl. A metal's count of O leaves out an added O₂. Its bond to O is broken or made if it passes that length by 0.15 Å on both sides. Coordinates are in Å from the middle of the defect's anions, or from the O that has most of a lone hole, as are a form's distances to the chosen site and to other forms. The film's change leaves out any atom that is added or taken out, with its bonds.", "film's_making": "The film is modelled by 7 cubic, periodic and stoichiometric cells of 161 atoms, with no surface and no hydrogen of their own. A learned potential cooled each from a melt, at 10 K/ps from 1,900 to 700 K, at no pressure. 1 more of this film's cells was dropped for beginning to crystallise. r²SCAN relaxed the cells to zero pressure, though a cube keeps a shear stress of about 1 GPa, and aged them: it put a vacancy (neutral, and +2) or a proton at each O, or a hydride beside each metal atom, relaxed, undid that and relaxed again, and kept any form that was over 0.04 eV lower with no O–O or metal–metal bond. A wider search can still find lower ones. A sputtered or ALD film isn't made so, and its structure may differ.", "known_errors": "At 30 sites of ten such defects in three compositions, r²SCAN's search was repeated with up to twice the starts and other random shakes. Of their 55 forms, 51 kept their energy within 0.05 eV. The other four differed by 0.3 to 0.5 eV (20 to 35% of r²SCAN's mean gap), two each way, so a search can miss a lower form. In cells four times as large, relaxed again in r²SCAN at the lower cutoff and with no new search, 55 formation energies moved by 0.13 eV, and 39 levels by 0.12 (root mean squares; both about 9% of that gap). Those of charged added O, of two holes and of two trapped electrons moved by up to 0.5. At the same structures, 16 r²SCAN levels differed in VASP by 0.04 eV, and 47 formation energies by 0.08 (root mean squares; 3 and 6% of that gap). From each method's conduction edge, 27 two-electron levels of added O, and of N, F or Cl in an O's place, lay on average 0.60 eV higher in r²SCAN than in the RPA with G₀W₀'s edge, and 0.42 higher in HSE06 (20 and 14% of G₀W₀'s gap). DD-PBE0's and HISS's differed from the RPA's by 2 and 4% of it (root mean squares).", "lab_check": "No energy or level of this defect in an amorphous film was compared with a measurement, so those and their trends with composition are unchecked. In crystals, the enthalpies of making Zn₃N₂, GaN and InN from their metals' oxides and N₂, with O₂ given off, were compared with measured ones, at 298 K and with r²SCAN's harmonic modes. HSE06's were 8% too low (0.39 eV for each N; a root mean square), which misses our bar of 0.2 eV, DD-PBE0's 8%, r²SCAN's 6% and HISS's 3%. HSE06's changes between metals were off by 22% of the measured changes, within our bar of 50%. In crystalline ZnO, the (0/−1) level's depth under the conduction edge was compared with a measured optical threshold. HSE06's was 45% too shallow (0.95 eV), which misses our bar of 0.3 eV, r²SCAN's 72%, DD-PBE0's 30% and HISS's 27%, though a threshold can overstate a level's depth. There HSE06 puts most of the neutral form's hole on N, as is observed. The level's change between oxides is unchecked. HSE06's gap of amorphous InGaZnO₄ is 21% under measured ones, and DD-PBE0's and HISS's are 8 to 9% over.", "cell": {"atoms": "In28 Ga14 Zn28 O91", "side_Å": 12.76, "film's_density_g/cm³": 6.03}, "site": "cell 5, site 159 (GaZn3), an O that was chosen at random, apart from its cell's others", "that_O_in_the_perfect_film": {"its_metals_(and_how_many_O_each_has)": "Ga at 1.90 Å (5 O), Zn at 2.05 Å (4 O), Zn at 2.05 Å (5 O), Zn at 2.05 Å (4 O)", "Bader_charge_e": -1.28, "electron's_potential_energy_over_the_mean_at_O_eV": 0.01, "atoms_within_3.5_Å_of_it_xyz": "O 0.00 0.00 0.00; Ga -0.92 -1.37 -0.95; Zn 2.04 -0.13 -0.15; Zn 0.03 0.27 2.03; Zn -1.35 1.42 -0.60; O -2.01 0.00 -1.87; O 2.05 0.28 1.82; O -2.27 -0.30 1.65; O 0.56 -2.96 -0.10; O -0.14 -1.63 -2.65; O 1.08 0.77 -2.86; O -0.37 2.98 -1.29; O -0.18 -1.52 2.91; O 2.83 1.80 -0.39; O 2.78 -1.49 -1.34; Zn 0.81 -2.81 1.79; O -2.37 -2.45 -0.55"}, "cell's_gap_eV": {"r²SCAN": 1.16, "HSE06": 2.26, "DD-PBE0": 3.1, "HISS": 3.17, "HSE06, relaxed": 2.3}, "calculated_static_permittivity_in_the_correction": 13.2, "charges": [{"charge": "+1", "starting_structures": "33", "it_is": "N bonded to an O", "bonds": ["O–N at 1.514 Å"], "its_anions": [{"atom": "O", "its_metals_(and_how_many_O_each_has)": "Ga at 2.14 Å (6 O), In at 2.28 Å (5 O), In at 2.34 Å (7 O)", "Bader_charge_e": -0.91}, {"atom": "N", "its_metals_(and_how_many_O_each_has)": "Zn at 1.94 Å (3 O), Ga at 1.95 Å (3 O), Zn at 1.97 Å (3 O)", "Bader_charge_e": -0.88}], "from_the_chosen_site_Å": 1.9, "film's_change": {"furthest_move": "Zn by 0.91 Å", "move_over_0.5_Å": "3 Zn, 1 O and 1 Ga", "bonds_broken": "3 Zn–O", "bonds_made": "1 Ga–O and 3 Zn–O"}, "atoms_within_3.5_Å_xyz": "O -0.59 -0.14 0.45; N 0.59 0.14 -0.45; Zn 1.89 0.23 0.99; Ga 0.22 -0.97 -2.01; Zn 0.37 2.05 -0.86; Ga -0.18 -0.74 2.47; In -2.11 -1.80 0.10; In -2.17 1.54 0.81; O 1.48 -1.52 1.87; O -1.57 2.22 -1.14; O -0.99 -2.28 -1.58; O -0.29 2.77 1.11; O 1.21 0.82 2.82; O -0.81 0.19 -3.08; O -1.48 0.73 2.83; O -1.53 -2.04 2.12; O -3.40 -0.11 0.12", "its_own_atoms'_wavenumbers_cm⁻¹": [793, 673, 556, 387, 367, 335], "highest_filled_Kohn–Sham_level,_where_it's_over_the_valence_edge_and_lies_at_the_defect,_from_the_conduction_edge_eV": {"r²SCAN": -0.86, "HSE06": -1.88, "DD-PBE0": -2.71, "HISS": -2.76, "HSE06, relaxed": -1.83}, "formation_energy_eV": {"r²SCAN": 4.08, "HSE06": 4.13, "DD-PBE0": 4.49, "HISS": 4.52, "HSE06, relaxed": 4.15}, "of_which_the_images'_correction_in_r²SCAN_eV": 0.08, "to_add_for_a_free_energy_eV": {"against": "1 bar of N₂ and 0.2 bar of O₂", "100 °C": -0.04}}, {"charge": "0", "starting_structures": "7, of which 1 shared their charge with a band, or had no bond to hold it", "its_anions": [{"atom": "N", "its_metals_(and_how_many_O_each_has)": "Ga at 1.92 Å (3 O), Zn at 1.97 Å (3 O), Zn at 2.06 Å (3 O), Zn at 2.06 Å (4 O)", "Bader_charge_e": -1.23, "spin": 0.58}], "atoms_with_at_least_0.1_of_the_hole's_spin": [{"atom": "N", "its_metals_(and_how_many_O_each_has)": "Ga at 1.92 Å (3 O), Zn at 1.97 Å (3 O), Zn at 2.06 Å (3 O), Zn at 2.06 Å (4 O)", "Bader_charge_e": -1.23, "spin": 0.58, "is_the_defect's_own_atom": true}, {"atom": "O", "its_metals_(and_how_many_O_each_has)": "Ga at 2.01 Å (6 O), Zn at 2.10 Å (4 O), In at 2.18 Å (6 O), In at 2.26 Å (5 O)", "Bader_charge_e": -1.27, "spin": 0.12, "from_the_first_Å": 2.7, "is_the_defect's_own_atom": false}], "from_the_chosen_site_Å": 0.15, "film's_change": {"furthest_move": "O by 0.67 Å", "move_over_0.5_Å": "2 O and 1 Zn", "bonds_broken": "1 In–O and 1 Zn–O", "bonds_made": "1 In–O, 2 Ga–O and 2 Zn–O"}, "atoms_within_3.5_Å_xyz": "N 0.00 0.00 0.00; Ga -1.11 -1.25 -0.95; Zn -1.23 1.51 -0.30; Zn 2.04 -0.22 -0.03; Zn 0.05 0.08 2.06; O -1.98 -0.35 1.79; O 2.03 0.24 2.00; O -2.24 0.07 -1.83; O 1.04 0.70 -2.62; O -0.30 -1.60 -2.60; O -0.36 3.01 -1.17; O 0.79 -3.19 0.09; O 2.88 1.70 -0.28; O -2.37 -2.47 -0.43; O 2.82 -1.59 -1.21; O 0.03 -1.69 3.05", "formation_energy_eV": {"r²SCAN": 4.41, "HSE06": 4.56, "DD-PBE0": 4.58, "HISS": 4.73, "HSE06, relaxed": 4.54}}, {"charge": "−1", "starting_structures": "25", "it_is": "a nitride ion", "its_anions": [{"atom": "N", "its_metals_(and_how_many_O_each_has)": "Ga at 1.90 Å (3 O), Zn at 1.92 Å (3 O), Zn at 1.97 Å (3 O), Zn at 1.97 Å (4 O)", "Bader_charge_e": -1.51}], "from_the_chosen_site_Å": 0.08, "film's_change": {"furthest_move": "Zn by 0.67 Å", "move_over_0.5_Å": "1 Zn", "bonds_broken": "1 In–O and 1 Zn–O", "bonds_made": "1 Ga–O and 1 Zn–O"}, "atoms_within_3.5_Å_xyz": "N 0.00 0.00 0.00; Ga -1.10 -1.22 -0.95; Zn -1.15 1.50 -0.35; Zn 1.95 -0.25 -0.18; Zn 0.10 0.12 1.97; O 2.17 0.14 1.84; O -2.24 -0.47 1.70; O -2.28 0.01 -1.94; O -0.27 -1.60 -2.64; O 1.05 0.73 -2.94; O -0.36 3.00 -1.31; O 0.79 -3.20 -0.01; O -0.09 -1.64 2.94; O 2.90 1.72 -0.42; O -2.39 -2.49 -0.55", "its_own_atoms'_wavenumbers_cm⁻¹": [680, 572, 460], "highest_filled_Kohn–Sham_level,_where_it's_over_the_valence_edge_and_lies_at_the_defect,_from_the_conduction_edge_eV": {"r²SCAN": -0.3, "HSE06": -1.23, "DD-PBE0": -2.05, "HISS": -1.98, "HSE06, relaxed": -1.29}, "formation_energy_eV": {"r²SCAN": 4.19, "HSE06": 3.95, "DD-PBE0": 3.61, "HISS": 3.75, "HSE06, relaxed": 3.91}, "of_which_the_images'_correction_in_r²SCAN_eV": 0.09, "to_add_for_a_free_energy_eV": {"against": "1 bar of N₂ and 0.2 bar of O₂", "100 °C": -0.04}}], "between_the_charges'_forms_in_r²SCAN_Å": {"+1 and 0": 1.9, "+1 and −1": 1.9, "0 and −1": 0.1}, "levels_from_the_conduction_edge_eV": {"(+1/−1)": {"r²SCAN": 0.06, "HSE06": -0.09, "DD-PBE0": -0.44, "HISS": -0.39, "HSE06, relaxed": -0.12}, "(+1/0)": {"r²SCAN": 0.33, "HSE06": 0.43, "DD-PBE0": 0.09, "HISS": 0.21, "HSE06, relaxed": 0.39}, "(0/−1)": {"r²SCAN": -0.22, "HSE06": -0.61, "DD-PBE0": -0.97, "HISS": -0.99, "HSE06, relaxed": -0.63}}, "those_levels_over_the_valence_edge_eV": {"(+1/−1)": {"r²SCAN": 1.21, "HSE06": 2.17, "DD-PBE0": 2.66, "HISS": 2.78, "HSE06, relaxed": 2.18}, "(+1/0)": {"r²SCAN": 1.49, "HSE06": 2.69, "DD-PBE0": 3.19, "HISS": 3.38, "HSE06, relaxed": 2.69}, "(0/−1)": {"r²SCAN": 0.94, "HSE06": 1.65, "DD-PBE0": 2.13, "HISS": 2.18, "HSE06, relaxed": 1.66}}, "correlation_energy_U,_the_second_electron's_level_less_the_first's_eV": {"r²SCAN": -0.55, "HSE06": -1.04, "DD-PBE0": -1.06, "HISS": -1.2, "HSE06, relaxed": -1.03}, "stablest_of_these_charges_at_the_conduction_edge,_before_any_hop": {"r²SCAN": "+1", "HSE06": "−1", "DD-PBE0": "−1", "HISS": "−1", "HSE06, relaxed": "−1"}, "those_methods_agree_on_it": false, "formation_energy_of_this_site's_bare_vacancy,_before_any_settling_elsewhere,_by_charge_eV": {"+2": {"r²SCAN": 2.99, "HSE06": 3.13, "DD-PBE0": 3.86, "HISS": 4.02}, "0": {"r²SCAN": 4.21, "HSE06": 4.04, "DD-PBE0": 4.08, "HISS": 4.37, "HSE06, relaxed": 4.03}}, "energy_of_filling_it_from_½N₂,_with_electrons_at_the_conduction_edge_eV": {"from charge 0 to −1": {"r²SCAN": -0.02, "HSE06": -0.09, "DD-PBE0": -0.47, "HISS": -0.62, "HSE06, relaxed": -0.12}, "from charge +2 to −1": {"r²SCAN": 1.2, "HSE06": 0.82, "DD-PBE0": -0.26, "HISS": -0.28}}, "note_on_the_runs": "A run of rough relaxations has up to four, with the time of all and the steps of the longest.", "run_times": ["rough r²SCAN relaxations of a search, in our DFT code, 38 runs (161 atoms): 86 to 2,212 s each on 4 vCPUs (AMD EPYC, Intel Xeon).", "relaxations with a learned potential, and not DFT, 2 runs (161 atoms): 3 to 6 s each on one shared H100.", "r²SCAN relaxation and single point, in our DFT code, 6 runs (161 atoms): 181 to 745 s each on 8 vCPUs (AMD EPYC, Intel Xeon).", "single points in HSE06, DD-PBE0, HISS, with the search for lower states, in our DFT code, 3 runs (161 atoms): 42 to 106 s each on one H100.", "HSE06 relaxation and single point, in our DFT code, 3 runs (161 atoms): 24 to 58 s each on one H100.", "r²SCAN force constants by finite differences, in our DFT code, 3 runs (161 atoms): 233 to 1,020 s each on 8 vCPUs (AMD EPYC, Intel Xeon).", "the molecule N₂ in each method, with its modes, in our DFT code (2 atoms): 119 s on 8 vCPUs (AMD EPYC).", "the molecule O₂ in each method, in our DFT code (2 atoms): 48 s on one H200.", "rough r²SCAN relaxations of a search, in our DFT code (161 atoms): 73 s on 8 vCPUs (AMD EPYC).", "single points in HSE06, DD-PBE0, HISS, with the search for lower states, in our DFT code (161 atoms): 45 s on one H200.", "HSE06 relaxation and single point, in our DFT code (161 atoms): 20 s on one H200.", "single points in r²SCAN, HSE06, DD-PBE0, HISS, with the search for lower states, in our DFT code (161 atoms): 113 s on one H200.", "single points in HSE06, with the search for lower states, in our DFT code (161 atoms): 37 s on one H200."]}